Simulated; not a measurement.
{"formula": "C", "space_group": "R-3m", "property": "electric field gradients and quadrupole couplings", "method": {"name": "r²SCAN+rVV10", "program": "dft", "known_error": "In our tests on 74 crystals, 83 quadrupole couplings of various elements lay typically 10% from the measured ones, and within 25% four times in five, though small ones can be far off."}, "notes": ["The gradients are for atoms at rest. Vzz is the tensor's principal value of largest size. A site's number counts its element's sites in the structure's order."], "caution": "The crystal's structure or ground state is in some doubt; see the notes after the results.", "structure": {"cell": {"a": 2.455, "c": 20.623}, "sites": [["C", "6c", 0, 0, 0.0811], ["C", "6c", 0, 0, 0.2523]], "relaxed_in": "r²SCAN+rVV10", "starting_structure": "a calculated one from the Materials Project"}, "values": {"sites": {"C1": {"Vzz_1e21_V_per_m2": 2.56, "asymmetry": 0.0, "Vzz_axis": "along c"}, "C2": {"Vzz_1e21_V_per_m2": 2.44, "asymmetry": 0.0, "Vzz_axis": "along c"}}}, "ground_state": {"method": "r²SCAN+rVV10", "program": "dft", "energy_above_hull_meV_per_atom": 6, "magnetic_order": "none"}, "notes_on_the_results": {"notes": ["By Löwdin's projections, C1's p orbital along the axis of Vzz holds 0.99 electrons, and the two across it 1.03 each on average; C2's p orbital along the axis of Vzz holds 1.00 electrons, and the two across it 1.03 each on average. These counts move charge from anions to cations, so they compare only between sites with like neighbours, and to about 0.03 electron. So small an imbalance says little about the gradient.", "The remaining notes are on the crystal's structure and ground state.", "The crystal's relaxation moved far from the starting structure.", "Another structure of this formula, a measured one (COD 1200018) in space group R-3m too but with its atoms arranged differently, lies 6 meV per atom below the crystal.", "The ground state's bands, in r²SCAN+rVV10, touch or overlap only slightly, and that functional can close a real gap."]}, "run_times": {"this_property": ["r²SCAN+rVV10 single point with electric field gradients (4 atoms, 1,323 k-points): 5 s on 4 vCPUs (AMD EPYC).", "r²SCAN+rVV10 single point (4 atoms, 1,323 k-points): 6 s on 4 vCPUs (AMD EPYC).", "Together these used 44 vCPU-seconds."]}}